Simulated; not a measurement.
{"formula": "Ta5W3", "space_group": "P4/mmm", "property": "orbital make-up of the electronic states", "method": {"name": "r²SCAN, with Löwdin's projections of the states", "program": "our DFT code", "known_error": "In our tests on 61 crystals, our DFT code and VASP agreed within 0.05 eV on a centre and 1 point on a share nine times in ten, but another choice of orbitals often changes a share by 10 to 60% of itself, and typically moves a centre by 0.1 eV, or by 0.3 for an early metal's d and 0.7 for a metal's p."}, "notes": ["Our DFT code projects the states on free atoms' orbitals, made orthogonal by Löwdin's method, and our own script averages over energy, so counts and shares are approximate.", "A shell's centre is the mean energy of the middle 80% of its filled states, over all its element's atoms, and its marks are the means around their 10% and 90% points. Its count includes its share of the bonds, so a formally empty shell has one too.", "Energies are from the Fermi level, and states are counted down to −17 eV. A shell may have gaps between its marks, so its centre is a mean and needn't be a level. Weight in a distant band can pull a mark far out, and the centre too.", "Densities of states are of both spins, and are converged to about 5%, except beside narrow peaks and in dips. Those at the Fermi level are averaged over about 0.1 eV, so beside a steep edge they take in its tail.", "The rest of the states lies in shells that aren't named, such as most elements' outer s, or in no orbital, as between the atoms. Most metals' empty p shells aren't projected on, so their neighbours' counts and shares take in part of that weight.", "These states are calculated without spin–orbit coupling, which would split Ta 5d and W 5d."], "values": {"filled_shells": {"Ta 5d": {"electrons_per_atom": 4.0, "centre_eV": -1.97, "lower_mark_eV": -4.2, "upper_mark_eV": -0.4}, "W 5d": {"electrons_per_atom": 5.0, "centre_eV": -2.01, "lower_mark_eV": -4.1, "upper_mark_eV": -0.5}}, "states_at_the_fermi_level_per_eV_per_atom": 0.86, "mean_states_per_eV_per_atom_in_ranges_from_the_fermi_level": {"−1.5 to 0 eV": 1.31, "−0.3 to 0 eV": 1.04, "0 to 0.3 eV": 0.72, "0 to 1.5 eV": 0.4}, "shares_at_the_fermi_level_percent": {"Ta 5d": 48, "W 5d": 36, "the rest": 16}, "states_at_the_fermi_level_per_eV_per_atom_of_its_element": {"Ta 5d": 0.67, "W 5d": 0.82}}, "structure": {"cell": {"a": 3.244, "c": 13.003}, "sites": [["Ta", "1a", 0, 0, 0], ["Ta", "2g", 0, 0, 0.244], ["Ta", "2h", 0.5, 0.5, 0.3788], ["W", "1b", 0, 0, 0.5], ["W", "2h", 0.5, 0.5, 0.1248]], "relaxed_in": "r²SCAN", "starting_structure": "a calculated one from the Open Quantum Materials Database"}, "ground_state": {"method": "r²SCAN", "program": "our DFT code", "energy_above_hull_meV_per_atom": 2, "magnetic_order": "none"}, "notes_on_the_results": {"notes": ["Within 1.5 eV of the Fermi level the density of states, per eV and atom and averaged over about 0.1 eV, is highest (1.60) at −0.55 eV. It stays above half of that from −2.23 to +0.08 eV. Within 1.5 eV of the Fermi level it is lowest (0.22) at +1.15 eV."]}, "run_times": {"this_property": ["Our DFT code, r²SCAN single point with density of states (8 atoms, 363 k-points, 2,000-point k-mesh for the density of states): 33 s on 4 vCPUs (AMD EPYC)."]}}